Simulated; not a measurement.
{"what": "Decomposition of WOF in the gas", "formula": "WOF", "about": "The first step by which one uncharged molecule falls into two, in the gas, which competes with atomic layer deposition. Routes of several steps, chains of radicals, reactions between molecules and those on surfaces weren't searched, and any of them can be far faster. The molecule is a precursor, a co-reactant or a possible by-product of a cycle that deposits a conductor, and may never have been made. Formulas show which atoms are joined, and no multiple bonds.", "method": {"program": "The DFT code, in Gaussian basis sets, with all electrons and scalar relativity (X2C), but for the values that are marked as in plane waves.", "search": "The learned potential OrbMol-v2 searched each species' shapes, conformers and spins. It also ranked the breaking of every bond outside a ring, and the usual eliminations, in which an atom or group moves through a ring of up to six to another that then leaves. It sought the saddles of up to six with low products. DFT followed the loss of each ligand from a metal, and what the potential found likeliest of the rest. Retro-ene steps, those that break two bonds of a ring, and most within one alkyl group weren't searched.", "structures": "The lowest few forms of each low spin, and the saddles, were relaxed in PBE0-D3(BJ), which also gave the harmonic vibrations. That used x2c-TZVPPall on C and H, and the energies' basis on other atoms.", "energies": "Single points on those structures, each with a search for lower electronic states, in x2c-TZVPPall (quadruple zeta from K on) with added diffuse functions, and with no counterpoise correction. Open shells are unrestricted, and so is a singlet where that lowers it. Each species has the spin that is lowest in ωB97M-V, which is the main method, and a saddle has the molecule's. ωB97M(2) is a double hybrid, which can fail badly for a partly filled d shell.", "CCSD(T)": "On restricted Hartree–Fock orbitals, in x2c-TZVPPall, plus MP2's change on going to x2c-QZVPPall with added diffuse functions. Hf to Hg instead have cc-pwCVTZ-PP and cc-pwCVQZ-PP, with core potentials. The valence is correlated, with any shells just under it. It isn't extrapolated to a complete basis.", "plane_waves": "Four functionals that are used on metals' surfaces are shown for comparison, and enter no rate. They are PAW single points on the same structures and spins, with 10 Å or more between periodic images, and cutoffs centred on 510 or 570 eV. RPBE has no dispersion, and optB88-vdW is close kin to rev-vdW-DF2, so their agreement shows little.", "thermal_terms": "An ideal gas of rigid rotors with unscaled harmonic vibrations, in one conformer. The entropy of modes under about 100 cm⁻¹ is damped by Grimme's formula. All the methods share these terms, and the spin–orbit shift.", "charges_and_bond_orders": "Intrinsic charges come from the DFT code's own form of intrinsic atomic orbitals, and bond orders are Wiberg–Mayer indices in similar orbitals.", "rates": "A channel with a saddle has transition-state theory's rate, with no tunnelling. One without is a rough ceiling, as no path was calculated: the equilibrium constant, times the rate at which its products would rejoin at every collision of hard spheres 5 Å across. That ceiling and kT/h cap every channel. A barrier to rejoining, a change of spin or the need to line up can make the real rate lower by powers of ten. Each is then slowed to 100 Pa of N2 by Lindemann and Hinshelwood's formula, with strong collisions and harmonic states. They're forward rates alone, and an error of 10 kJ/mol changes one 8-fold at 300 °C. The shared entropies' error can be tenfold too, and isn't in the spread."}, "check_against_measurements": "On 30 measured transition metals' bond enthalpies (nearly all to F, Cl or methyl, and none of them to Zr or Hf), ωB97M-V is off by a mean of 18 kJ/mol (4.8%), and passes the marks that were set beforehand. Against 5 measured rates of silanes' and aluminium alkyls' eliminations at high pressure, the rates were off by a mean factor of 18.1 in ωB97M-V, 19.8 in PBE0-D3(BJ) and 86.0 in r²SCAN-D4. As free-energy barriers, in ωB97M-V, 8 differences between them of over 0.2 eV (0.68 on average) were 29% off, and 100% had the right sign. So ωB97M-V missed our pass mark (tenfold, with differences under 50% off and 85% right in sign). No transition metal's rate was checked, nor the slowing at low pressure.", "searched": {"starts_of_the_molecule": 18, "channels_ranked_by_the_learned_potential": 2, "saddles_sought": 0, "saddles_that_it_found": 0}, "doubts": ["WO has a degenerate ground state, whose spin–orbit lowering (about 14 kJ/mol to first order) is treated only roughly, and may be off by half or more. Every method shares that error.", "Some of these results are doubtful; see the notes after them."], "channels": [{"reaction": "WOF → WO + F", "how": "a ligand leaves the metal", "products_less_the_molecule": {"enthalpy_at_298_K_kJ_per_mol": {"ωB97M-V": 563.6, "PBE0-D3(BJ)": 582.8, "r²SCAN-D4": 615.6, "ωB97M(2)": 566.6, "CCSD(T)": 557.0}, "agreement": "They agree on its sign, and span 59 kJ/mol, or 10% of ωB97M-V's.", "the_same_in_plane_waves": {"rev-vdW-DF2": 590.3, "r²SCAN+rVV10": 614.8, "optB88-vdW": 586.3, "RPBE": 569.9}, "spin–orbit_shift_within_those_kJ_per_mol (self-consistent two-component PBE0's)": -2.3, "PBE0-D3(BJ)_entropy_at_298_K_and_1_bar_J_per_mol_K": 97}, "ceiling_on_the_forward_rate_at_300_°C": {"log10_per_s_in_100_Pa_of_N2": {"ωB97M-V": -41.2, "PBE0-D3(BJ)": -42.9, "r²SCAN-D4": -45.8, "ωB97M(2)": -41.5, "CCSD(T)": -40.6}, "in_ωB97M-V": {"at_high_pressure": {"log10_per_s": -36.3, "Arrhenius_energy_kJ_per_mol": 563, "log10_of_the_prefactor_per_s": 15.0}, "log10_of_the_share_of_10_Pa_of_this_reactant_that_this_step_alone_would_split_at_equilibrium": -21.1}}}, {"reaction": "WOF → WF + O", "how": "a ligand leaves the metal", "products_less_the_molecule": {"enthalpy_at_298_K_kJ_per_mol": {"ωB97M-V": 730.7, "PBE0-D3(BJ)": 722.6, "r²SCAN-D4": 750.1, "ωB97M(2)": 765.3, "CCSD(T)": 753.4}, "agreement": "They agree on its sign, and span 43 kJ/mol, or 6% of ωB97M-V's.", "the_same_in_plane_waves": {"rev-vdW-DF2": 802.8, "r²SCAN+rVV10": 751.3, "optB88-vdW": 791.7, "RPBE": 754.5}, "spin–orbit_shift_within_those_kJ_per_mol (self-consistent two-component PBE0's)": -0.9, "PBE0-D3(BJ)_entropy_at_298_K_and_1_bar_J_per_mol_K": 119}, "ceiling_on_the_forward_rate_at_300_°C": {"log10_per_s_in_100_Pa_of_N2": {"ωB97M-V": -56.2, "PBE0-D3(BJ)": -55.5, "r²SCAN-D4": -57.9, "ωB97M(2)": -59.3, "CCSD(T)": -58.2}, "in_ωB97M-V": {"at_high_pressure": {"log10_per_s": -50.3, "Arrhenius_energy_kJ_per_mol": 730, "log10_of_the_prefactor_per_s": 16.2}, "log10_of_the_share_of_10_Pa_of_this_reactant_that_this_step_alone_would_split_at_equilibrium": -28.1}}}], "these_channels_together": {"conditions": "10 Pa of the vapour in 100 Pa of N2. In ωB97M-V at 300 °C the fastest is WOF → WO + F, which has only a ceiling. It's for single molecules, with no oligomer counted.", "fastest_of_them_at_300_°C": "the same in every method", "log10_of_the_ceiling_on_the_forward_rate_per_s": {"100 °C": {"ωB97M-V": -68.4, "PBE0-D3(BJ)": -71.1, "r²SCAN-D4": -75.6, "ωB97M(2)": -68.8, "CCSD(T)": -67.5}, "200 °C": {"ωB97M-V": -51.9, "PBE0-D3(BJ)": -54.0, "r²SCAN-D4": -57.6, "ωB97M(2)": -52.2, "CCSD(T)": -51.2}, "300 °C": {"ωB97M-V": -41.2, "PBE0-D3(BJ)": -42.9, "r²SCAN-D4": -45.8, "ωB97M(2)": -41.5, "CCSD(T)": -40.6}, "400 °C": {"ωB97M-V": -33.7, "PBE0-D3(BJ)": -35.1, "r²SCAN-D4": -37.6, "ωB97M(2)": -33.9, "CCSD(T)": -33.2}}, "spread_across_methods_in_powers_of_ten": {"100 °C": 8.1, "200 °C": 6.4, "300 °C": 5.2, "400 °C": 4.4}, "°C_at_which_the_ceiling_on_the_forward_rate_reaches_0.01_per_s": {"ωB97M-V": "over 800", "PBE0-D3(BJ)": "over 800", "r²SCAN-D4": "over 800", "ωB97M(2)": "over 800", "CCSD(T)": "over 800"}, "°C_at_which_WOF → WO + F_alone_would_split_1%_of_10_Pa_of_its_reactant_at_equilibrium": {"ωB97M-V": "over 800", "PBE0-D3(BJ)": "over 800", "r²SCAN-D4": "over 800", "ωB97M(2)": "over 800", "CCSD(T)": "over 800"}}, "species": [{"species": "WOF", "spin_in_ωB97M-V": "quartet", "spins_relaxed_in_DFT": ["doublet", "quartet"], "other_low_spins'_electronic_energies_over_it_kJ_per_mol": {"broken-symmetry doublet": {"ωB97M-V": 41.1, "PBE0-D3(BJ)": 52.1, "r²SCAN-D4": 33.1, "ωB97M(2)": 48.4}}, "in_PBE0-D3(BJ)": {"ligands": [{"ligand": "F", "count": 1, "distances_Å": {"W–F": [1.888]}, "summed_bond_order": 0.67, "intrinsic_charge_e": -0.56}, {"ligand": "O", "count": 1, "distances_Å": {"W–O": [1.686]}, "summed_bond_order": 2.04, "intrinsic_charge_e": -0.58}], "centre's_charge_e": {"intrinsic": 1.13, "Bader": 1.64}, "dipole_moment_D": 1.53, "highest_filled_level_eV": -7.09, "orbital_gap_eV": 3.9, "zero_point_energy_kJ_per_mol": 11.0, "entropy_at_298_K_J_per_mol_K": 297, "atoms_Å": "W 0.000 0.000 0.000; F 1.305 1.147 0.739; O -1.161 -0.156 -1.213"}}, {"species": "WO", "spin_in_ωB97M-V": "triplet", "spins_relaxed_in_DFT": ["singlet", "triplet", "quintet"], "other_low_spins'_electronic_energies_over_it_kJ_per_mol": {"broken-symmetry singlet": {"ωB97M-V": 38.8, "PBE0-D3(BJ)": 28.7, "r²SCAN-D4": -4.6, "ωB97M(2)": 37.5}}, "in_PBE0-D3(BJ)": {"ligands": [{"ligand": "O", "count": 1, "distances_Å": {"W–O": [1.643]}, "summed_bond_order": 2.37, "intrinsic_charge_e": -0.4}], "centre's_charge_e": {"intrinsic": 0.4, "Bader": 0.81}, "atoms_Å": "W 0.000 0.000 0.000; O 0.322 -0.729 1.436"}}, {"species": "F", "spin_in_ωB97M-V": "doublet"}, {"species": "WF", "spin_in_ωB97M-V": "sextet", "spins_relaxed_in_DFT": ["doublet", "quartet", "sextet"], "other_low_spins'_electronic_energies_over_it_kJ_per_mol": {"quartet": {"ωB97M-V": 27.9, "PBE0-D3(BJ)": 62.4, "r²SCAN-D4": 56.4, "ωB97M(2)": 39.9}}, "in_PBE0-D3(BJ)": {"ligands": [{"ligand": "F", "count": 1, "distances_Å": {"W–F": [1.885]}, "summed_bond_order": 0.82, "intrinsic_charge_e": -0.56}], "centre's_charge_e": {"intrinsic": 0.56, "Bader": 0.69}, "atoms_Å": "W 0.000 0.000 0.000; F -0.874 -0.022 -1.670"}}, {"species": "O", "spin_in_ωB97M-V": "triplet", "other_low_spins'_electronic_energies_over_it_kJ_per_mol": {"broken-symmetry singlet": {"ωB97M-V": 85.8, "PBE0-D3(BJ)": 72.3, "r²SCAN-D4": 61.5, "ωB97M(2)": 87.5}}}], "relaxed_again_in_plane_waves": {"method": "From the same search, relaxed in rev-vdW-DF2 with the spin held, and with vibrations by finite differences. Its entropy is harmonic, at 1 bar, with softer modes raised to 50 cm⁻¹.", "species": [{"species": "WOF", "in_rev-vdW-DF2": {"spin": "quartet", "entropy_at_298_K_J_per_mol_K": 297, "wavenumbers_cm⁻¹_(imaginary_as_negative)": "156 625 999"}, "other_low_spins'_electronic_energies_over_it_kJ_per_mol": {"doublet": {"rev-vdW-DF2": 34.0, "r²SCAN+rVV10": 31.7, "optB88-vdW": 33.7, "RPBE": 40.2}}}]}, "notes_on_the_results": {"doubts": ["The methods disagree on the spin of WO: the broken-symmetry singlet is lower in r²SCAN-D4. Every value is for the triplet."]}, "run_times": ["search over shapes, conformers and spins, with the learned potential OrbMol-v2, 3 runs (2 to 3 atoms): 9 to 10 s each on 4 vCPUs (AMD EPYC, Intel Xeon).", "rev-vdW-DF2 relaxations and vibrations in plane waves, in the DFT code (3 atoms): 942 s on 8 vCPUs (AMD EPYC).", "single points in four functionals in plane waves, in the DFT code, 7 runs (1 to 3 atoms): 52 to 102 s each on 8 vCPUs (AMD EPYC).", "PBE0-D3(BJ) relaxations and vibrations, in the DFT code, 5 runs (1 to 3 atoms): 5 to 599 s each on 4 vCPUs (AMD EPYC).", "single points in four functionals, with PBE0's charges and bond orders, in the DFT code, 9 runs (1 to 3 atoms): 4 to 219 s each on 4 vCPUs (AMD EPYC).", "survey of the ways to fall apart, with the learned potential OrbMol-v2 (3 atoms): 23 s on 4 vCPUs (Intel Xeon).", "PBE0 single points without and with spin–orbit coupling, in the DFT code, 5 runs (1 to 3 atoms): 4 to 35 s each on 4 vCPUs (AMD EPYC).", "CCSD(T) in a triple-zeta basis, and MP2 in a quadruple-zeta one, in the DFT code (3 atoms): 39 s on 8 vCPUs (AMD EPYC).", "CCSD(T) in a triple-zeta basis, and MP2 in a quadruple-zeta one, in the DFT code, 4 runs (1 to 2 atoms): 3 to 50 s each on 4 vCPUs (AMD EPYC)."]}